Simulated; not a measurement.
{"formula": "Ba3CoRu2O9", "space_group": "P-3m1", "property": "relaxed structure and formation energy", "method": {"name": "r²SCAN+U (U = 2.3 eV on Co)", "program": "dft", "known_error": "On oxides and halides with a U in our tests, it missed measured formation enthalpies by 0.03 eV per atom and volumes by 1% on average. Its competing phases and elements may have used any of our builds. Put on one zero, their energies agreed within 0.13 meV per atom in nine of ten, but about one magnetic run in fifty ended in another state."}, "notes": ["A learned potential took the relaxation's first steps, and DFT finished it. No distortion of lower symmetry was looked for, except any that an order of spins or orbitals brings, so the crystal may be unstable against one.", "The hull is built from a list of measured and predicted phases of these elements, in the same method. Most of those were relaxed by a learned potential and then loosely by DFT, which in a few left the potential's cell as it was.", "The energies of the metals with a U, and of O₂, F₂ and Cl₂, each have a shift that is fitted to measured formation enthalpies.", "A label such as Ba1 counts that element's sites, in the structure's order.", "The formation energy is relative to bcc Ba, Co's fitted energy, hcp Ru and O₂'s fitted energy.", "Its gap is called direct or indirect in the zone of the magnetic cell, which is twice as large as the crystal's primitive cell and folds its bands.", "The calculation leaves out spin–orbit coupling, which is strong on Ru, and can change or remove the moments, and with them the order and any gap.", "r²SCAN+U can choose the wrong magnetic order, or give one to a crystal that really has none."], "caution": "Some of these results are doubtful; see the notes after them.", "structure": {"cell": {"a": 5.693, "c": 6.98}, "sites": [["Ba", "1a", 0, 0, 0], ["Ba", "2d", "1/3", "2/3", 0.3363], ["Co", "1b", 0, 0, 0.5], ["Ru", "2d", "1/3", "2/3", 0.8309], ["O", "3e", 0.5, 0, 0], ["O", "6i", 0.1731, 0.8269, 0.6756]], "relaxed_in": "r²SCAN+U (U = 2.3 eV on Co)", "before_relaxation": {"source": "a calculated one from the Alexandria database", "space_group": "P-3m1", "cell": {"a": 5.751, "c": 7.034}, "sites": [["Ba", "1a", 0, 0, 0], ["Ba", "2d", "1/3", "2/3", 0.3336], ["Co", "1b", 0, 0, 0.5], ["Ru", "2d", "1/3", "2/3", 0.8268], ["O", "3e", 0.5, 0, 0], ["O", "6i", 0.1709, 0.8291, 0.6712]]}}, "values": {"formation_energy_eV_per_atom": -2.169, "energy_above_hull_meV_per_atom": 10, "band_gap_eV": 1.15, "gap_is_direct": true, "least_direct_gap_eV": 1.15, "density_g_per_cm3": 6.93, "volume_Å3_per_atom": 13.06, "magnetic_order": "antiferromagnetic", "kind_of_order_is_decided_in_this_method": true, "net_moment_μB_per_formula_unit": 0.0, "dimensions_of_bonding": 3, "is_polar": false, "nearest_neighbours_Å": {"Ru–O": 1.92, "Co–O": 2.1, "Ba–O": 2.84}, "neighbours": {"Ba1": "12 O (6 at 2.84 and 6 at 2.85 Å) [BaO₁₂ cuboctahedron]", "Ba2": "12 O (9 at 2.85 and 3 at 2.87 Å) [BaO₁₂ cuboctahedron]", "Co": "6 O at 2.10 Å [CoO₆ octahedron]", "Ru": "6 O (3 at 1.92 and 3 at 2.02 Å) [RuO₆ octahedron]", "O1": "2 Ru at 2.02 Å (180° apart) and 4 Ba (2 at 2.85 and 2 at 2.87 Å)", "O2": "1 Ru at 1.92 Å, 1 Co at 2.10 Å (Ru–O–Co 179°) and 4 Ba (1 at 2.84 and 3 at 2.85 Å)"}, "shortest_distances_of_other_pairs_Å": {"Ba–Ru": 3.45, "Ba–Co": 3.48}, "lowest_mixture_of_other_formulas": [{"formula": "Ba2CoRuO6", "space_group": "C2/m", "share_of_atoms": 0.667, "formation_energy_eV_per_atom": -2.132, "structure_is_from": "our own calculations"}, {"formula": "BaRuO3", "space_group": "R-3m", "share_of_atoms": 0.333, "formation_energy_eV_per_atom": -2.131, "structure_is_from": "the Materials Project"}], "energy_above_that_mixture_meV_per_atom": -37}, "notes_on_the_results": {"notes": ["Through its 12 O, Ba1 shares faces with 6 Ba, 2 Co and 6 Ru, and corners with 12 Ba. Through its 12 O, Ba2 shares faces with 6 Ba, 3 Co and 5 Ru, and corners with 12 Ba. Through its 6 O, Co shares faces with 8 Ba, and corners with 6 Ru. Through its 6 O, Ru shares faces with 8 Ba, and corners with 3 Co and 3 Ru (Ru–O–Ru 180°).", "The crystal lies 10 meV per atom above another structure of this formula, one from the Materials Project in space group P6_3/mmc. That structure has a formation energy of −2.180 eV per atom and 13.6 Å³ per atom, and is listed with 30 atoms in its primitive cell. On its own mesh of k-points, that structure's gap is 1.3 eV in r²SCAN+U (a full calculation may find another magnetic order, and a gap that differs by about 1 eV). The Materials Project or the COD lists a sample in that space group.", "Occupations of the d shells' natural orbitals, out of 1 for each spin, with U = 2.3 eV on Co: Co, majority 1.00 × 3, 0.98 × 2 and minority 0.97 × 2, 0.12 × 2, 0.07.", "The electrons with a U may settle in several states, and this is the lowest that a search found in this cell. The orbitals with a U have less symmetry than the starting structure, and the atoms were free to follow.", "The crystal has moments on Ru, which has no U, and in our tests on such compounds the gap in r²SCAN+U was typically a third of HSE06's."]}, "run_times": {"relaxation_and_ground_state": ["The learned potential PET-OMat, first guess at the structure, which DFT may not use (15 atoms): 9 s on 4 vCPUs (AMD EPYC).", "r²SCAN+U single point (15 atoms, 4×4×4 k-mesh, spin-polarised): 28 s on 4 vCPUs (AMD EPYC).", "r²SCAN+U search for the lowest filling of the orbitals, 2 runs (spin-polarised, light settings): 12 s (30 atoms, 9 k-points) and 2.1 min (15 atoms, 18 k-points) on 4 vCPUs (AMD EPYC).", "r²SCAN+U single point, 14 runs: from 9 s (15 atoms, 60 k-points, light settings) to 32 s (15 atoms, 4×4×4 k-mesh, spin-polarised) on 4 vCPUs (AMD EPYC), summing to 4.4 min.", "r²SCAN+U single point, 7 runs (spin-polarised): from 8 s (30 atoms, 30 k-points, light settings) to 24 s (15 atoms, 256 k-points) on 16 vCPUs, summing to 1.9 min.", "r²SCAN+U relaxation, 8 runs: from 13 s (15 atoms, 90 k-points, spin-polarised, 3 steps) to 33 s (15 atoms, 48 k-points, spin-polarised, 7 steps) on 16 vCPUs, summing to 3.1 min.", "r²SCAN+U single point with band energies, 2 runs (30 atoms, 120 k-points, spin-polarised): 35 s (bands at 63 k-points) and 76 s (bands at 29 k-points) on 16 vCPUs.", "Together these used 2.3 vCPU-hours."]}}